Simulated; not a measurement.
{"formula": "RbMn2Ti2O7", "space_group": "Imm2", "property": "magnetic ground state among collinear orders", "method": {"name": "r²SCAN+U (U = 1.7 eV on Mn and 1.4 eV on Ti)", "program": "dft", "known_error": "On oxides and halides with a U in our tests, it told rightly whether a magnet has a net moment or is an antiferromagnet in 158 of 184, missed measured ordered moments by 0.3 μB on average, and gave an order to 10 of 11 that really have none. Its competing phases and elements may have used any of our builds. Put on one zero, their energies agreed within 0.13 meV per atom in nine of ten, but about one magnetic run in fifty ended in another state."}, "notes": ["The moments are spins alone, and a site's is that within a sphere whose radius is about 0.4 of its atom's shortest bond."], "caution": "Some of these results are doubtful; see the notes after them.", "structure": {"cell": {"a": 3.895, "b": 16.184, "c": 4.995}, "sites": [["Rb", "2a", 0, 0, 0], ["Mn", "4d", 0, 0.2526, 0.4443], ["Ti", "4d", 0, 0.3867, 0.0107], ["O", "2b", 0, 0.5, 0.9425], ["O", "4d", 0, 0.1285, 0.4383], ["O", "4d", 0, 0.2669, 0.8892], ["O", "4d", 0, 0.3733, 0.3595]], "relaxed_in": "r²SCAN+U (U = 1.7 eV on Mn and 1.4 eV on Ti)", "starting_structure": "a calculated one from the Alexandria database"}, "values": {"magnetic_order": "antiferromagnetic", "kind_of_order_is_decided_in_this_method": false, "net_moment_μB_per_formula_unit": 0.0, "site_moments_μB": {"Mn": [3.75, -3.75]}, "list_of_orders": [{"order": "the ground state's order (spins opposed in half of the Mn–Mn pairs at 3.20 Å, none at 3.89 Å and none at 7.96 Å)", "energy_meV_per_magnetic_atom": -26}, {"order": "spins opposed in half of the Mn–Mn pairs at 3.20 Å, none at 3.89 Å and all at 7.96 Å", "energy_meV_per_magnetic_atom": -26}, {"order": "spins opposed in all of the Mn–Mn pairs at 3.20 Å, none at 3.89 Å and all at 7.96 Å", "energy_meV_per_magnetic_atom": -24}, {"order": "spins opposed in all of the Mn–Mn pairs at 3.20 Å, none at 3.89 Å and none at 7.96 Å", "energy_meV_per_magnetic_atom": -24}, {"order": "parallel spins", "energy_meV_per_magnetic_atom": 0}, {"order": "spins opposed in half of the Mn–Mn pairs at 3.20 Å, all at 3.89 Å and all at 7.96 Å", "energy_meV_per_magnetic_atom": 146}]}, "ground_state": {"method": "r²SCAN+U", "program": "dft", "energy_above_hull_meV_per_atom": 69}, "notes_on_the_results": {"notes": ["By their coarse meshes of k-points, the list's energies can be several meV off.", "Spins are opposed in half of the Mn–Mn pairs at 3.17 Å and in none at 3.90 Å. The spins form (011) layers 2.4 Å apart, two up and two down. The pairs that O bridges at over 140° are Mn–O–Mn at 3.90 Å (156°), all parallel.", "This is the lowest state found from ten collinear starts. The list's distances and energies, per Mn, are from rougher runs with fewer k-points, on the structure relaxed from parallel spins. With the two compared states relaxed and with the full k-points, this state lies 27 meV per Mn below parallel spins. The list leaves out further states, from 0.0 up.", "In its magnetic order, a distortion shifts atoms by up to 0.02 Å, which is averaged out in the structure that is given.", "The electrons with a U may settle in several states, and this is the lowest that a search found in this cell.", "The ground state's Fermi level lies about 0.9 eV above a gap of about 0.9 eV, with 2 electrons between them for every 24 atoms, and about 0.5 eV below a gap of about 0.6 eV, with 2 holes between them for every 24 atoms.", "The crystal comes out as a metal with its U, which suits insulators: a U favours moments, and an order of charges or orbitals that would open a gap can be missed."]}}